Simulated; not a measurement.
{"formula": "OsBr2Cl2", "space_group": "Cmmm", "property": "refractive index and optical absorption", "method": {"name": "r²SCAN+rVV10 by independent particles, moved to HSE06's gap, without excitons, local fields, phonons or spin–orbit coupling", "program": "dft", "known_error": "We have no test on magnets, and in our tests on 54 other crystals with direct gaps over 1.2 eV, it missed the refractive index measured below the gap by 3% on average."}, "notes": ["Spin–orbit coupling, which is left out, may change the gap and this spectrum.", "The onsets share the error of HSE06's gap. In our one test on a magnet of a 4d or 5d metal HSE06's gap was about 2 eV wider than the measured one, and in 44 magnetic insulators of 3d metals it missed by 0.7 eV on average.", "The remaining notes are on the crystal's structure and ground state.", "Without a U, the gap in r²SCAN+rVV10 of a compound with moments on an open d shell can be several times too narrow.", "The magnetic orders were compared without spin–orbit coupling, which is strong on Os, and can change which is lowest.", "r²SCAN+rVV10 can choose the wrong magnetic order, or give one to a crystal that really has none."], "caution": "Some of these results are doubtful; see the notes after them.", "structure": {"cell": {"a": 7.929, "b": 8.513, "c": 3.745}, "sites": [["Os", "2a", 0, 0, 0], ["Br", "4j", 0, 0.1978, 0.5], ["Cl", "4g", 0.2862, 0, 0]], "relaxed_in": "r²SCAN+rVV10", "starting_structure": "a calculated one, made by putting other elements into a structure from the Materials Project or the Crystallography Open Database and relaxing it with the learned potential PET-OMat"}, "values": {"refractive_index_at_long_wavelengths": 2.42, "electronic_permittivity": 5.85, "refractive_index_at_589_nm": 2.79, "refractive_index_at_589_nm_by_polarisation": {"along a": 2.93, "along b": 2.57, "along c": 2.85}, "birefringence_at_long_wavelengths": 0.238, "birefringence_at_589_nm": 0.361, "abbe_number": null, "onset_of_direct_absorption_at_1_per_μm_eV": 2.01, "onset_above_band_gap_eV": 0.27, "onset_of_direct_absorption_at_10_per_μm_eV": 2.46, "direct_absorption_at_589_nm_per_μm": 1.8, "efficiency_of_an_ideal_solar_cell_0.5_μm_thick_by_direct_absorption_percent": 18.3}, "ground_state": {"method": "r²SCAN+rVV10", "program": "dft", "energy_above_hull_meV_per_atom": 0, "magnetic_order": "antiferromagnetic"}, "notes_on_the_results": {"notes": ["Every transition is moved up by 1.02 eV, which makes the least direct gap 1.90 eV, as in HSE06. The band gap in HSE06 is 1.74 eV, and without phonons nothing is absorbed between the two.", "The transition across r²SCAN+rVV10's least direct gap is forbidden or nearly so: its Kane energy 2|p|²/m is under 0.01 eV. The first transition at that point whose mean Kane energy is 1 eV or more lies 1.34 eV higher.", "Some polarisation reaches 1 per μm at 1.98 eV, and at 2.35 eV all of them do, a spread of 0.37 eV. By axis, it is first reached at 1.98 eV along a, 2.35 eV along b and 2.23 eV along c.", "Up to 9 eV, the mean ε₂, smoothed by 0.1 eV, has peaks of 4.8 at 2.6 eV, 8.5 at 3.5 eV, 4.9 at 4.6 eV and 4.4 at 6.9 eV.", "Light of 589 nm lies above the direct gap, so the index there is the real part of a complex one, which we haven't tested and which can change fast with the wavelength. The mean index rises by 0.4536 from 656 to 486 nm, for an Abbe number of 3.9, which doesn't count, since the crystal absorbs at or near those wavelengths.", "Sunlight (AM1.5G) offers 21.5 mA/cm² above the band gap of 1.74 eV, of which a film 500 nm thick on a mirror, with no reflection at its front, absorbs 13.9 by direct transitions. With only the radiative loss of a perfect absorber with that gap, a film's efficiency would be 18.3%. That is as uncertain as the absorption near the edge.", "The shift exceeds the gap that it corrects, so the strength of the absorption near the edge is uncertain. Where that absorption is strong, the index is uncertain too, even at long wavelengths. In a magnet one shift for all transitions is crude, and those within an ion's own shell, which colour many such crystals, are missing. Local fields would lower the index and the absorption most for light polarised perpendicular to its chains. If p, d or f levels of Os form a band edge, spin–orbit coupling mixes them, which can brighten a weak or forbidden transition, though not one that parity forbids, and can shrink the spread between polarisations.", "The remaining notes are on the crystal's structure and ground state.", "By the formula's charges, its Os has four 5d electrons, and in an octahedron spin–orbit coupling usually leaves such an ion with no moment (J = 0). So the real crystal may well have no moments on Os, and no order of them. In our tests K₂OsBr₆ and Ba₂YIrO₆ kept their moments even with the coupling, though both are really non-magnetic (Warzanowski et al., doi:10.1103/PhysRevB.108.125120, 2023; and Hammerath et al., arXiv:1707.06027, 2017)."]}, "run_times": {"this_property": ["HSE06 single point with band energies (10 atoms, 32 k-points, bands at 4 k-points, spin-polarised): 29 s on 16 vCPUs (Intel Xeon).", "r²SCAN+rVV10 single point with independent-particle optics (10 atoms, 160 k-points, 80-point k-mesh for the optics, 101 bands, k·p interpolation between the k-points, spin-polarised): 55 s on 16 vCPUs (Intel Xeon).", "r²SCAN+rVV10 single point with independent-particle optics (10 atoms, 160 k-points, 1 k-point for the optics, 26 empty bands, spin-polarised): 23 s on 16 vCPUs (Intel Xeon).", "Together these used 29 vCPU-minutes."]}}